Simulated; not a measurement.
{"film": "NiSi", "face": "NiSi(111)", "precursor": "NiCp(NO)", "co_reactants": ["Si2Cl6", "H2"], "abbreviations": {"CpH": "cyclopentadiene, C5H6", "Cp": "cyclopentadienyl, C5H5"}, "about": "A calculated cycle of thermal atomic layer deposition (ALD), in growth on one face of the film itself, so it says nothing of nucleation on another material. Its values are calculated, and use a measurement only where they say so. The precursor and the process may never have been tried, and volatility wasn't calculated. * marks an adsorbed species, (g) a gas and (s) a solid. Formulas show which atoms are joined, and no multiple bonds.", "caveat": "In rev-vdW-DF2's tests of this slab with Cl, CO and an adatom, a finer k-mesh than the energies' moved an energy of adsorption by up to 0.01 eV (0.8%), a wider cell (where the site was the same) by 0.009 eV (0.7%), and more held layers by 0.03 eV (2.3%), where the percentages are of those energies' mean size.", "series": ["Thermal ALD on NiSi(111) with Si2Cl6 and then H2, in which the metal's precursor changes", "Thermal ALD on NiSi(111) from NiCp(NO), in which the co-reactant changes", "Thermal ALD from NiCp(NO) and Si2Cl6 and then H2, in which the film or its face changes"], "conditions": "NiCp(NO) at 10 Pa for 2 s, then Si2Cl6 at 100 Pa for 10 s, then H2 at 100 Pa for 10 s, each followed by 5 s in vacuum.", "method": {"slab": "The slab was cut from the crystal at rev-vdW-DF2's lattice (a = 5.156, b = 3.364, c = 5.600 Å), and is 8.2 Å thick, with its lowest 57% of atoms held and Ni and Si outermost. In rev-vdW-DF2 it had the lowest surface energy, by only 1 to 3%, of 39 endings of 9 low-index faces that aren't polar, each in its smallest cell, at chemical potentials midway between those of the film's equilibria with its two neighbouring solids.", "dft": "Plane-wave PAW DFT in our DFT code. Each adsorbed fragment and each step was calculated alone on a slab about 11 to 14 Å wide. Learned potentials proposed poses and paths, and rev-vdW-DF2 gave the structures and the adsorbates' harmonic vibrations. r²SCAN+rVV10, optB88-vdW and RPBE are single points on those. optB88-vdW is close kin to rev-vdW-DF2, so their agreement shows little. RPBE has no dispersion, and can leave a molecule unbound on those structures, which acts as a false barrier to its landing, so its kinetics means little for bulky precursors.", "network": "The steps were listed by rule: the loss of each ligand, the scissions of small fragments, chosen transfers of H and of ligands, and the ways to volatile products. A step outside that list may be faster. A metal complex or silane that any of our cycles doses is taken only in the pose in which it lands, even where a step makes it on the face. Some have a form that is lower by 0.2 to about 2 eV, so such a step can be far too slow. A larger ligand breaks down only by the one or two routes that a rough search with the learned potential PET-MAD found easiest, and takes H in one order. That choice matters: for one Ru precursor, adding other cycles' carbon fragments cut the growth 7 to 600 times, and the precursor's own deposition thousands of times.", "rates": "Harmonic transition-state theory, on the adsorbates' own modes less a saddle's lowest, with those under 50 cm⁻¹ raised to that, and ideal gases with their full entropy. There's no tunnelling, and equivalent paths count once. Diffusion and a molecule's landing in its adsorbed state are assumed to have no barrier. An atom joins or leaves a solid, with no barrier, as a bare adatom. On a flat face a lone one usually lies well above the solid, so the last ligand may leave more easily at a real step or island. A metal atom can also do so with one of the face's O, as at a kink, and in a further run with one halogen. Either can give etching, which may or may not be real. Where DFT's layers of a compound film's own elements, or of Al or Zn, gather into islands, atoms also pass straight between those and the solids, which can speed etching as well as growth, though a step's values are a lone adatom's. Other atoms first have to leave theirs.", "simulation": "Our own mean-field rate equations, with 15 sites a nm² and nothing fitted to measurements, ran from the clean face for up to 100 cycles. Residues can go on building up for thousands, so even a growth that isn't marked as still changing may later fall, or stop. By-products never return, one with a metal, Si or B but no C or H leaves no faster than its vapour pressure in that functional allows (where it isn't also a reactant, and the calculated solids and 100 Pa of O2 can make it up; RPBE's is often many powers of ten above the others', and can give false etching), and the face keeps its structure. In a cycle, residues stay on top and block the face, and a solid that their chemical potentials favour is only noted. The precursor was also run by itself, on the steps that all its cycles on this face share, and once more with its metal's carbides, nitrides, oxides and phosphides free to grow and one atomic layer of the film within reach. Any carbon of its own can also become graphite, with no barrier, in a third such run, and in no other. In those three its own O, and its N except on a nitride, are crowded as its other fragments are. No other solid has a surface of its own, so the model can miss the growth of an oxide that ends a real window. The cycles ended sooner only where they repeated exactly, or were very slow to integrate. Any others are marked as still changing if their deposit varied by over 5% plus 0.005 atoms a nm² in the last 30, unless they swing. A swing's mean can depend on the time steps. The metal and each calculated compound of the film's two elements can grow, with no barrier to nucleation or to mixing, though a bare metal atom reaches a compound only through its pure solid, and one atomic layer of the earlier film can react in each cycle, or in the whole of a reactant's run by itself. Many windows rest on that depth. Si or B that nothing takes up stays adsorbed, so its dose limits itself by assumption. Bare foreign adatoms that are under 1e-20 a site name no solid, unless the face also holds islands of them, or bare carbon chains.", "crowding": "A fragment's binding weakens as in DFT's layers of it, or of one with the same two or more atoms other than H, and steeply beyond the densest, which a small cell can make too sharp for a large ligand. Any other, and NH3, is raised by the layer's spreading pressure times its van der Waals footprint, and if it's volatile by at most its binding. Any attraction in DFT's layers is left out, unless single atoms gather into islands. A gas with a calculated vapour pressure counts as volatile above 1e-4 Pa, a sharp switch that can itself start or stop the growth. Only this cycle's own layers lend their curves, so another cycle on this face may crowd the same fragment differently. A molecule that may lie on top of the layer takes almost no room, so one that evaporates slowly can pile up past a layer. A metal complex's saddle is raised as its reactants are, and any other by the mean of its two sides. There are no hydrogen bonds between unlike species, so NH3 and H2O are hindered too much. In 5678 of our rev-vdW-DF2 calculations of a fragment or a saddle in a layer of another, made after this rule was chosen, the mean rise was 0.52 eV, and 0.80 eV by this rule, whose mean error was 0.50 eV (77% of the rises' mean size). 40% of those layers were of O, CO, Cl or F, and 75% on pure metals. A full layer can jam, since a step's products need their whole size in it, which can give a false lack of growth. Growth can be very sensitive to those sizes: making one residue 7% smaller cut one cycle's a hundredfold, and giving fragments that differ only in H their own sizes, in place of one, moved some onsets by over 200 K, in several functionals alike. The model also assumes that H crowds only H, that bare metal atoms crowd only each other, that a co-reactant's own O, N, halogen, Si, B, Al or Zn species crowd only each other (but for O beside a halide or oxide precursor), and that all the rest crowd each other. In DFT's layers those groups do crowd each other. The assumption stands in for a real layer's defects and for reactions on top of it, so the groups' amounts can add up to more than a real face holds. One further run has a single group. Where a layer was calculated in two cells, and its lone fragment binds more strongly in the wider one than in the narrower, that gain counts as part of the crowding here, also for the fragments that take its curve, and so isn't in the printed steps."}, "checks_against_measurements": ["This model missed our pass mark against published processes (70% of each outcome right, and temperatures within 50 K, better than guessing their median and 75% in order). So did an earlier version, whose cases guided its changes. It ran at its own doses, on flat faces, and is fitted to no case, but wasn't built blind to any. Growth counted, self-limited or not, at any temperature that the paper tried, unless one foreign solid stayed favoured. The figures are rev-vdW-DF2's. Its new cases are too few for a pass. Of 6 processes that grew the metal, it grew it in 3, but all of those are just old cases with one more dose. In 6 that grew an oxide or a nitride, it grew no metal, but nothing else either. For 7 precursors, its temperatures of decomposition were a mean 219 K from the published ones (42% of the absolute temperature; +162 K with its sign), or 120 K (23%; +40 K) if their carbon can become graphite, against 85 K for guessing their median. Many of the published ones are only upper bounds, and one is disputed. On the old cases, which are no test of the changes, it grew the metal in 19 of the 24 that did (RPBE in 4, and rev-vdW-DF2 in 2 if every adsorbate crowds every other), and wrongly in 3 of the 11 that didn't. It was off by 78 K (16%; +58 K) in 18 lowest reported temperatures of growth, against 47 K for guessing, and by 267 K (50%; +255 K) in 8 of decomposition, or 126 K (24%; +37 K) with graphite, against 86 K. Temperatures outside 50 to 650 °C count as those ends, and without graphite 9 of the 15 precursors didn't decompose below 650 °C. Most of the processes that grew the metal burn the ligands of Ru, Rh or Ir, and none confirms the model's growth from a chloride, or of a silicide or an aluminide.", "Against the tabulated enthalpies of 26 whole reactions of 12 precursors (halides, carbonyls and RuO₄), for each molecule of precursor, the mean absolute error was 1.57 eV (47% of the mean size) in rev-vdW-DF2, 1.59 (47%) in r²SCAN+rVV10, 1.94 (57%) in optB88-vdW and 1.76 (52%) in RPBE. Every one was too far uphill in every method, so the methods' spread doesn't show this error. VASP repeated three of them in all but RPBE, and was a further 0.05 to 0.36 eV uphill (2% to 13% of the error). In rev-vdW-DF2, 93 differences between them of over 0.3 eV (5.1 on average) were 15% off, and 95% had the right sign. So rev-vdW-DF2 missed our pass mark (0.5 eV and 15%). For 3 that burn two precursors' ligands, the mean absolute error was 5.53 eV (8.9% of the mean size) in rev-vdW-DF2, 4.46 (7.1%) in r²SCAN+rVV10, 5.67 (9.1%) in optB88-vdW and 4.88 (7.8%) in RPBE. So rev-vdW-DF2 missed our pass mark (the same).", "Against 15 barriers of small molecules on Ru, Rh, Ir and NiAl, derived from measurements (three are those of functionals that match molecular beams, one of them RPBE), the mean absolute error was 0.41 eV (46% of the mean size) in rev-vdW-DF2, 0.50 (55%) in r²SCAN+rVV10, 0.35 (39%) in optB88-vdW and 0.16 (18%) in RPBE. On average rev-vdW-DF2 put the 7 from the gas 0.56 eV (77%) too low, the 5 splittings on the surface 0.29 eV (31%) too low and the 3 recombinations 0.28 eV (22%) too high. In rev-vdW-DF2, 29 differences between them of over 0.2 eV (0.87 on average) were 58% off, and 86% had the right sign. So rev-vdW-DF2 missed our pass mark (0.2 eV and 25%, with differences under 50% off and 85% right in sign). RPBE met it. Trends between faces are barely tested. No measured case had a halogen, a precursor or a large ligand, or was on Mo or a silicide.", "Against 9 binding energies of H, O and small molecules on Ru, Rh and Ir, derived from measurements, the mean absolute error was 0.33 eV (29% of the mean size) in rev-vdW-DF2, 0.49 (43%) in r²SCAN+rVV10, 0.33 (29%) in optB88-vdW and 0.29 (25%) in RPBE. In rev-vdW-DF2, all of them were too strong. RPBE's error is mostly that of NH₃ and two alkanes, which it binds too weakly or not at all. In rev-vdW-DF2, 7 differences between them of over 0.2 eV (0.61 on average) were 25% off, and 100% had the right sign. So rev-vdW-DF2 missed our pass mark (0.2 eV and 25%, with differences under 50% off and 85% right in sign). Trends between faces are barely tested. No measured case had a halogen, a precursor or a large ligand, or was on Mo or a compound."], "this_network": {"fragments": 91, "steps": {"with a saddle": 129, "with no saddle on their lowest proposed path": 2, "with an estimated top": 2, "dropped, since a fragment of theirs falls apart by itself": 1}, "layers": 24}, "how_steps_are_given": "Each functional's list is the reaction energy and the barrier (electronic, in eV), and log10 of the rate constant per second at 200, 300 and 400 °C. All are for the bare face, and count from reactants that lie apart, so crowding changes them. A rate is the constant times each reactant's coverage, and a landing's is for one site at its dose's pressure. The bonds and the prefactor are rev-vdW-DF2's, and the prefactor goes with the electronic barrier at 300 °C. The lists of fastest steps rank only scissions, chosen transfers and desorption, and not additions or most other reverse steps, which may be faster.", "cycle": {"simulation": "rev-vdW-DF2's at 325 °C", "outcome": "self-limited growth, off the film's composition, with solid C favoured", "its last cycle's balance for each Ni atom, to two figures, without traces but with side reactions, which an endless supply of gas can make huge": "NiCp(NO)(g) + 2.8 H2(g) → Ni(s) + CpH(g) + 0.067 N2(g) + 0.87 NH3(g) + H2O(g)", "route": "One closed route along that cycle's net flows, for one unit of Ni. Others run beside it, so its net reaction needn't be the balance. On balance this route takes up no Si2Cl6.", "net": {"reaction": "NiCp(NO)(g) + 3 H2(g) → Ni(s) + CpH(g) + NH3(g) + H2O(g)", "electronic energy, and free energy at 200, 300 and 400 °C with each gas at 1 bar, in eV": {"rev-vdW-DF2": [-3.19, -2.31, -2.23, -2.15], "r²SCAN+rVV10": [-3.63, -2.75, -2.67, -2.59], "optB88-vdW": [-3.15, -2.27, -2.2, -2.11], "RPBE": [-3.1, -2.21, -2.14, -2.05]}, "agreement": "The functionals agree on the sign at 300 °C, where they differ by up to 0.53 eV, or 23% of its mean size.", "by_other_methods": {"about": "Enthalpy at 298 K, partly from measurement. The gases and the solid's free atoms are in each method, in Gaussians, with rev-vdW-DF2's vibrations. The atoms condense by their elements' measured enthalpies of sublimation (CRC Handbook, 2000), and a compound forms from its elements in rev-vdW-DF2. It has no spin–orbit coupling, whose lowering of a heavy atom would put deposition further downhill. No rate or simulation uses it. Against the tabulated enthalpies of 12 reductions of gaseous halides and oxides by H₂, the mean absolute error was 0.46 eV (20% of the mean size) in ωB97M-V, 0.55 (23%) in ωB97M(2) and 0.35 (15%) in CCSD(T). So ωB97M-V missed our pass mark (0.5 eV and 15%). On the 26 reactions by which the slabs' methods were checked, the mean absolute error was 0.72 eV (21% of the mean size) in ωB97M-V, 0.85 (25%) in ωB97M(2) and 0.32 (9.4%) in CCSD(T). On the 3 that burn ligands, the mean absolute error was 1.68 eV (2.7% of the mean size) in ωB97M-V, 1.68 (2.7%) in ωB97M(2) and 0.32 (2.1%) in CCSD(T) (on the 1 that gave a value). No scored case had Rh or Ir. The double hybrid ωB97M(2) can break down on Ni and Co complexes: it gives 4.0 eV for Ni(CO)4 → Ni + 4 CO, over twice CCSD(T)'s 1.9. No scored case had Co.", "enthalpy_at_25_°C_eV": {"CCSD(T)": -3.12, "ωB97M-V": -4.6, "ωB97M(2)": -2.67}}}, "doses": [{"dose": "NiCp(NO)", "sum": "NiCp(NO)(g) → Ni(s) + cyclo[CCCHCHCH]* + H2(g) + N* + O*", "steps": [{"step": "NiCp(NO)(g) → NiCp(NO)*", "rev-vdW-DF2": [-2.77, 0.0, 3.8, 3.8, 3.7], "r²SCAN+rVV10": [-3.27, 0.0, 3.8, 3.8, 3.7], "optB88-vdW": [-2.86, 0.0, 3.8, 3.8, 3.7], "RPBE": [-1.33, 0.0, 3.8, 3.8, 3.7]}, {"step": "NiCp(NO)* → Ni(Cp)* + NO*", "rev-vdW-DF2": [-0.96, 0.27, 10.0, 10.4, 10.8], "r²SCAN+rVV10": [-1.04, 0.36, 9.0, 9.6, 10.1], "optB88-vdW": [-0.95, 0.28, 9.8, 10.3, 10.7], "RPBE": [-0.72, 0.31, 9.5, 10.1, 10.5], "bonds_at_the_saddle": "Ni–N 2.27 Å", "log10_prefactor": 12.8}, {"step": "Ni(Cp)* → Ni(cyclo[CCHCHCHCH])* + H*", "rev-vdW-DF2": [-0.15, 1.59, -2.7, -0.2, 1.7], "r²SCAN+rVV10": [-0.31, 1.61, -3.0, -0.4, 1.5], "optB88-vdW": [-0.12, 1.62, -3.1, -0.4, 1.4], "RPBE": [-0.04, 1.89, -6.0, -2.8, -0.6], "bonds_at_the_saddle": "C–H 1.36 Å", "log10_prefactor": 13.8}, {"step": "Ni(cyclo[CCHCHCHCH])* → Ni* + cyclo[CCHCHCHCH]*", "rev-vdW-DF2": [0.21, 0.93, 3.7, 5.4, 6.5], "r²SCAN+rVV10": [0.24, 1.13, 1.6, 3.6, 5.0], "optB88-vdW": [0.18, 0.84, 4.7, 6.2, 7.2], "RPBE": [0.15, 0.96, 3.4, 5.1, 6.3], "bonds_at_the_saddle": "Ni–C 2.08 Å", "log10_prefactor": 13.5}, {"step": "cyclo[CCHCHCHCH]* → cyclo[CCCHCHCH]* + H*", "rev-vdW-DF2": [-0.51, 0.87, 5.7, 7.0, 7.9], "r²SCAN+rVV10": [-0.6, 0.93, 5.0, 6.5, 7.5], "optB88-vdW": [-0.53, 0.92, 5.1, 6.6, 7.6], "RPBE": [-0.54, 0.88, 5.5, 6.8, 7.8], "bonds_at_the_saddle": "C–H 1.49 Å", "log10_prefactor": 14.6}, {"step": "NO* → N* + O*", "rev-vdW-DF2": [-2.54, 0.16, 11.7, 11.9, 12.1], "r²SCAN+rVV10": [-2.74, 0.22, 11.0, 11.4, 11.7], "optB88-vdW": [-2.61, 0.11, 12.2, 12.3, 12.5], "RPBE": [-2.57, 0.16, 11.6, 11.9, 12.1], "bonds_at_the_saddle": "N–O 1.80 Å", "log10_prefactor": 13.3}, {"step": "2 H* → H2*", "rev-vdW-DF2": [1.15, 1.33, -0.4, 2.0, 3.7], "r²SCAN+rVV10": [1.43, 1.52, -2.3, 0.4, 2.3], "optB88-vdW": [1.15, 1.39, -1.0, 1.5, 3.2], "RPBE": [1.08, 1.35, -0.6, 1.8, 3.5], "bonds_at_the_saddle": "H–H 0.88 Å", "log10_prefactor": 13.7}, {"step": "H2* → H2(g)", "rev-vdW-DF2": [0.07, 0.07, 10.9, 10.9, 10.8], "r²SCAN+rVV10": [0.06, 0.06, 11.0, 11.0, 10.9], "optB88-vdW": [0.08, 0.08, 10.7, 10.7, 10.7], "RPBE": [-0.02, 0.0, 11.8, 11.6, 11.4], "log10_prefactor": 11.5}, {"step": "Ni* → Ni(s)", "reaction_energy_eV": {"rev-vdW-DF2": 0.51, "r²SCAN+rVV10": 0.51, "optB88-vdW": 0.49, "RPBE": 0.59}}]}, {"dose": "H2", "sum": "cyclo[CCCHCHCH]* + 4 H2(g) + N* + O* → CpH(g) + NH3(g) + H2O(g)", "steps": [{"step": "H2(g) → H2*", "times": "4", "rev-vdW-DF2": [-0.07, 0.0, 5.8, 5.7, 5.7], "r²SCAN+rVV10": [-0.06, 0.0, 5.8, 5.7, 5.7], "optB88-vdW": [-0.08, 0.0, 5.8, 5.7, 5.7], "RPBE": [0.02, 0.02, 5.8, 5.7, 5.7]}, {"step": "H2* → 2 H*", "times": "4", "rev-vdW-DF2": [-1.15, 0.18, 7.8, 8.0, 8.2], "r²SCAN+rVV10": [-1.43, 0.09, 8.8, 8.9, 8.9], "optB88-vdW": [-1.15, 0.25, 7.1, 7.5, 7.7], "RPBE": [-1.08, 0.28, 6.8, 7.2, 7.5], "bonds_at_the_saddle": "H–H 0.88 Å", "log10_prefactor": 9.6}, {"step": "cyclo[CCCHCHCH]* + H* → cyclo[CCHCHCHCH]*", "rev-vdW-DF2": [0.51, 1.38, -1.1, 1.3, 3.0], "r²SCAN+rVV10": [0.6, 1.52, -2.6, 0.1, 2.0], "optB88-vdW": [0.53, 1.45, -1.9, 0.7, 2.5], "RPBE": [0.54, 1.43, -1.6, 0.9, 2.7], "bonds_at_the_saddle": "C–H 1.49 Å", "log10_prefactor": 13.4}, {"step": "H* + O* → OH*", "times": "3", "rev-vdW-DF2": [0.51, 1.43, -1.4, 1.1, 2.9], "r²SCAN+rVV10": [0.59, 1.59, -3.1, -0.3, 1.7], "optB88-vdW": [0.56, 1.55, -2.6, 0.1, 2.1], "RPBE": [0.35, 1.47, -1.8, 0.8, 2.7], "bonds_at_the_saddle": "O–H 1.27 Å", "log10_prefactor": 13.7}, {"step": "OH* + N* → NH* + O*", "rev-vdW-DF2": [-0.67, 0.6, 6.9, 7.8, 8.5], "r²SCAN+rVV10": [-0.74, 0.64, 6.5, 7.5, 8.2], "optB88-vdW": [-0.68, 0.61, 6.8, 7.8, 8.4], "RPBE": [-0.54, 0.64, 6.5, 7.5, 8.2], "bonds_at_the_saddle": "N–H 1.25 Å, H–O 1.28 Å", "log10_prefactor": 13.1}, {"step": "NH* + H* → NH2*", "rev-vdW-DF2": [0.21, 1.08, 1.9, 3.8, 5.1], "r²SCAN+rVV10": [0.29, 1.21, 0.4, 2.6, 4.2], "optB88-vdW": [0.23, 1.15, 1.1, 3.2, 4.6], "RPBE": [0.06, 1.09, 1.8, 3.7, 5.1], "bonds_at_the_saddle": "N–H 1.45 Å", "log10_prefactor": 13.3}, {"step": "NH2* + H* → NH3*", "rev-vdW-DF2": [0.48, 1.2, -0.4, 1.7, 3.3], "r²SCAN+rVV10": [0.56, 1.34, -1.8, 0.5, 2.2], "optB88-vdW": [0.57, 1.28, -1.2, 1.1, 2.7], "RPBE": [0.49, 1.25, -1.0, 1.3, 2.9], "bonds_at_the_saddle": "N–H 1.49 Å", "log10_prefactor": 12.3}, {"step": "NH3* → NH3(g)", "rev-vdW-DF2": [1.17, 1.17, 4.2, 6.1, 7.5], "r²SCAN+rVV10": [1.38, 1.38, 1.9, 4.2, 5.8], "optB88-vdW": [1.13, 1.13, 4.6, 6.5, 7.7], "RPBE": [0.72, 0.72, 8.9, 10.0, 10.8], "log10_prefactor": 16.4}, {"step": "2 OH* → H2O* + O*", "rev-vdW-DF2": [0.89, 0.89, 2.5, 4.2, 5.5], "r²SCAN+rVV10": [0.93, 0.93, 2.0, 3.9, 5.2], "optB88-vdW": [0.95, 0.95, 1.9, 3.7, 5.0], "RPBE": [1.06, 1.06, 0.7, 2.7, 4.2], "bonds_at_the_saddle": "O–H 1.14 Å, H–O 1.34 Å", "log10_prefactor": 12.1}, {"step": "H2O* → H2O(g)", "rev-vdW-DF2": [0.6, 0.6, 9.8, 10.8, 11.4], "r²SCAN+rVV10": [0.78, 0.78, 7.8, 9.1, 10.0], "optB88-vdW": [0.56, 0.56, 10.2, 11.1, 11.6], "RPBE": [0.21, 0.21, 13.0, 13.1, 13.1], "log10_prefactor": 16.0}, {"step": "Ni(Cp)* + H* → Ni* + CpH*", "note": "Its top is the highest of several saddles.", "rev-vdW-DF2": [0.06, 1.54, -2.1, 0.6, 2.5], "r²SCAN+rVV10": [0.08, 1.72, -4.1, -1.0, 1.2], "optB88-vdW": [0.14, 1.6, -2.8, 0.1, 2.1], "RPBE": [0.3, 1.63, -3.0, -0.2, 1.9], "bonds_at_the_saddle": "Ni–C 2.07 Å, C–H 1.65 Å", "log10_prefactor": 14.1}, {"step": "CpH* → CpH(g)", "rev-vdW-DF2": [1.98, 1.98, -1.5, 2.1, 4.6], "r²SCAN+rVV10": [2.3, 2.3, -4.9, -0.7, 2.2], "optB88-vdW": [1.89, 1.89, -0.5, 2.9, 5.2], "RPBE": [0.78, 0.78, 11.3, 12.7, 13.1], "log10_prefactor": 19.5}, {"step": "Ni* + cyclo[CCHCHCHCH]* → Ni(cyclo[CCHCHCHCH])*", "rev-vdW-DF2": [-0.21, 0.72, 5.7, 6.9, 7.8], "r²SCAN+rVV10": [-0.24, 0.89, 3.8, 5.4, 6.6], "optB88-vdW": [-0.18, 0.66, 6.3, 7.4, 8.3], "RPBE": [-0.15, 0.8, 4.8, 6.2, 7.2], "bonds_at_the_saddle": "Ni–C 2.08 Å", "log10_prefactor": 13.2}, {"step": "Ni(cyclo[CCHCHCHCH])* + H* → Ni(Cp)*", "rev-vdW-DF2": [0.15, 1.74, -4.6, -1.5, 0.6], "r²SCAN+rVV10": [0.31, 1.92, -6.5, -3.1, -0.7], "optB88-vdW": [0.12, 1.74, -4.6, -1.5, 0.6], "RPBE": [0.04, 1.93, -6.6, -3.2, -0.8], "bonds_at_the_saddle": "C–H 1.36 Å", "log10_prefactor": 13.8}]}]}, "competing_reactions": {"fastest_steps_of_each_reactant_and_ligand": {"NiCp(NO)*": [{"step": "NiCp(NO)* → Ni(Cp)* + NO*", "values": "as above"}, {"step": "NiCp(NO)* → Ni(NO)* + (Cp)*", "note": "Its top is the highest of several saddles.", "rev-vdW-DF2": [-0.54, 1.15, 0.8, 2.9, 4.3], "r²SCAN+rVV10": [-0.52, 1.25, -0.2, 2.0, 3.6], "optB88-vdW": [-0.38, 1.18, 0.5, 2.6, 4.1], "RPBE": [-0.55, 1.53, -3.2, -0.4, 1.5], "bonds_at_the_saddle": "Ni–C 2.55 Å", "log10_prefactor": 13.0}, {"step": "NiCp(NO)* → Ni(cyclo[CCHCHCHCH])(NO)* + H*", "rev-vdW-DF2": [-0.09, 1.66, -3.0, -0.2, 1.8], "r²SCAN+rVV10": [-0.23, 1.68, -3.2, -0.4, 1.6], "optB88-vdW": [-0.08, 1.76, -4.0, -1.1, 1.0], "RPBE": [0.14, 1.93, -5.8, -2.5, -0.2], "bonds_at_the_saddle": "C–H 1.59 Å", "log10_prefactor": 14.4}, {"step": "NiCp(NO)* → NiCp(NO)(g)", "rev-vdW-DF2": [2.77, 2.77, -11.4, -6.4, -2.9], "r²SCAN+rVV10": [3.27, 3.27, -16.7, -10.8, -6.6], "optB88-vdW": [2.86, 2.86, -12.4, -7.2, -3.6], "RPBE": [1.33, 1.33, 3.9, 6.3, 7.9], "log10_prefactor": 17.9}], "Si2Cl6*": [{"step": "Si2Cl6* → Si2Cl6(g)", "rev-vdW-DF2": [0.54, 0.54, 11.8, 12.6, 13.1], "r²SCAN+rVV10": [0.58, 0.58, 11.5, 12.3, 12.9], "optB88-vdW": [10.1, 11.2, 11.9], "RPBE": [-0.39, 0.0, 13.0, 13.1, 13.1], "log10_prefactor": 17.4}, {"step": "Si2Cl6* → SiCl2SiCl3* + Cl*", "rev-vdW-DF2": [-1.6, 0.41, 8.0, 8.8, 9.3], "r²SCAN+rVV10": [-1.75, 0.53, 6.8, 7.8, 8.5], "optB88-vdW": [-1.59, 0.45, 7.7, 8.5, 9.1], "RPBE": [-1.28, 0.88, 3.1, 4.7, 5.9], "bonds_at_the_saddle": "Cl–Si 2.18 Å", "log10_prefactor": 12.4}, {"step": "Si2Cl6* → 2 SiCl3*", "note": "Its top isn't a converged saddle, but is held where a learned potential's was.", "rev-vdW-DF2": [-1.79, 4.9, 6.2, 7.1], "r²SCAN+rVV10": [-1.95, 0.75, 4.4, 5.8, 6.8], "optB88-vdW": [-1.75, 0.76, 4.3, 5.8, 6.8], "RPBE": [-1.47, 1.16, 0.2, 2.3, 3.8], "log10_prefactor": 12.5}], "H2*": [{"step": "H2* → H2(g)", "values": "as above"}, {"step": "H2* → 2 H*", "values": "as above"}], "(Cp)*": [{"step": "(Cp)* → cyclo[CCHCHCHCH]* + H*", "rev-vdW-DF2": [0.35, 1.64, -2.6, 0.2, 2.2], "r²SCAN+rVV10": [0.31, 1.68, -3.1, -0.1, 1.9], "optB88-vdW": [0.28, 1.65, -2.8, 0.1, 2.1], "RPBE": [0.14, 1.78, -4.1, -1.0, 1.1], "bonds_at_the_saddle": "C–H 1.87 Å", "log10_prefactor": 14.6}, {"step": "(Cp)* → CHCHCHCHCH*", "rev-vdW-DF2": [0.45, 1.62, -3.4, -0.5, 1.6], "r²SCAN+rVV10": [0.36, 1.63, -3.6, -0.6, 1.5], "optB88-vdW": [0.39, 1.65, -3.7, -0.7, 1.4], "RPBE": [0.47, 1.68, -4.0, -1.0, 1.1], "bonds_at_the_saddle": "C–C 2.28 Å", "log10_prefactor": 13.8}], "NO*": [{"step": "NO* → N* + O*", "values": "as above"}, {"step": "NO* → NO(g)", "rev-vdW-DF2": [2.82, 2.82, -12.1, -7.0, -3.4], "r²SCAN+rVV10": [2.98, 2.98, -13.9, -8.5, -4.7], "optB88-vdW": [2.85, 2.85, -12.4, -7.2, -3.6], "RPBE": [1.91, 1.91, -2.4, 1.0, 3.4], "log10_prefactor": 17.8}]}, "the_precursor_alone": {"about": "One dose and purge of the precursor on the clean face at 400 °C, in rev-vdW-DF2's simulation.", "gases_given_off_less_taken_up_per_nm2": {"NiCp(NO)(g)": -7.1, "N2(g)": 3.4, "CpH(g)": 2.5, "H2(g)": 0.68, "C2H2(g)": 0.14}, "left_on_each_nm2": {"O*": 7.1, "Ni*": 2.7, "cyclo[CH(Si)CHCHCHCH]*": 2.5, "cyclo[CCCHCHCH]*": 1.9, "N*": 0.23, "CHCHCH*": 0.14}, "one_of_its_routes": "NiCp(NO)(g) → Ni* + 2/3 CpH(g) + 1/3 cyclo[CCCHCHCH]* + 1/2 N2(g) + O*", "steps": [{"step": "NiCp(NO)(g) → NiCp(NO)*", "values": "as above"}, {"step": "NiCp(NO)* → Ni(Cp)* + NO*", "values": "as above"}, {"step": "Ni(Cp)* → Ni* + (Cp)*", "times": "2/3", "rev-vdW-DF2": [-0.29, 1.06, 1.6, 3.6, 4.9], "r²SCAN+rVV10": [-0.38, 1.1, 1.3, 3.3, 4.7], "optB88-vdW": [-0.23, 1.04, 1.9, 3.8, 5.2], "RPBE": [-0.02, 1.24, -0.3, 2.0, 3.6], "bonds_at_the_saddle": "Ni–C 2.95 Å", "log10_prefactor": 12.9}, {"step": "Ni(Cp)* → Ni(cyclo[CCHCHCHCH])* + H*", "times": "1/3", "values": "as above"}, {"step": "Ni(cyclo[CCHCHCHCH])* → Ni* + cyclo[CCHCHCHCH]*", "times": "1/3", "values": "as above"}, {"step": "cyclo[CCHCHCHCH]* → cyclo[CCCHCHCH]* + H*", "times": "1/3", "values": "as above"}, {"step": "(Cp)* + H* → CpH*", "times": "2/3", "rev-vdW-DF2": [0.35, 1.22, 0.4, 2.6, 4.1], "r²SCAN+rVV10": [0.45, 1.38, -1.3, 1.2, 3.0], "optB88-vdW": [0.37, 1.24, 0.2, 2.4, 4.0], "RPBE": [0.32, 1.19, 0.7, 2.9, 4.4], "bonds_at_the_saddle": "C–H 1.46 Å", "log10_prefactor": 13.3}, {"step": "CpH* → CpH(g)", "times": "2/3", "values": "as above"}, {"step": "NO* → N* + O*", "values": "as above"}, {"step": "2 N* → N2*", "times": "1/2", "rev-vdW-DF2": [1.13, 2.21, -10.1, -6.0, -3.1], "r²SCAN+rVV10": [1.26, 2.37, -11.8, -7.4, -4.3], "optB88-vdW": [1.23, 2.24, -10.4, -6.2, -3.3], "RPBE": [1.17, 2.2, -9.9, -5.9, -3.0], "bonds_at_the_saddle": "N–N 2.04 Å", "log10_prefactor": 13.4}, {"step": "N2* → N2(g)", "times": "1/2", "rev-vdW-DF2": [0.29, 0.29, 13.0, 13.1, 13.1], "r²SCAN+rVV10": [0.42, 0.42, 12.9, 13.1, 13.1], "optB88-vdW": [0.25, 0.25, 13.0, 13.1, 13.1], "RPBE": [-0.59, 0.0, 13.0, 13.1, 13.1], "log10_prefactor": 15.6}]}, "by_thermodynamics": {"about": "Each reactant's most favourable overall reaction by itself or with the film, whatever its rate, among the calculated solids and this network's gases, by rev-vdW-DF2's free energy at 300 °C.", "NiCp(NO)": {"reaction": "27/2 NiSi(s) + NiCp(NO)(g) → 29/4 Ni2Si(s) + 1/4 Si3N4(s) + 1/2 SiO2(s) + 5 SiC(s) + 5/2 H2(g)", "electronic energy, and free energy at 200, 300 and 400 °C with each gas at 1 bar, in eV": {"rev-vdW-DF2": [-8.32, -9.11, -9.18, -9.25], "r²SCAN+rVV10": [-9.8, -10.59, -10.66, -10.72], "optB88-vdW": [-8.98, -9.77, -9.84, -9.9], "RPBE": [-5.87, -6.66, -6.74, -6.8]}, "agreement": "The functionals agree on the sign at 300 °C, where they differ by up to 3.92 eV, or 43% of its mean size."}, "Si2Cl6": {"reaction": "1/2 NiSi(s) + Si2Cl6(g) → 1/2 NiSi2(s) + 3/2 SiCl4(g)", "electronic energy, and free energy at 200, 300 and 400 °C with each gas at 1 bar, in eV": {"rev-vdW-DF2": [-0.1, -0.37, -0.42, -0.46], "r²SCAN+rVV10": [-0.21, -0.48, -0.53, -0.57], "optB88-vdW": [-0.01, -0.28, -0.33, -0.38], "RPBE": [-0.12, -0.39, -0.44, -0.49]}, "agreement": "The functionals agree on the sign at 300 °C, where they differ by up to 0.20 eV, or 47% of its mean size."}, "H2": "none"}, "decomposition_in_the_gas": {"method": "Single points in Gaussian bases in our DFT code, on PBE0-D3(BJ) structures, for the single steps that a search with the learned potential OrbMol-v2 found likeliest. Saddles have transition-state theory's rates, and bonds that break without one a ceiling, from rejoining at every collision. The rates are for 10 Pa of the vapour in 100 Pa of N2, and are forward ones alone, so less is lost where the products rejoin. Surfaces, chains and routes of several steps aren't counted, and can be far faster. Against 5 measured rates of silanes' and aluminium alkyls' eliminations at high pressure, the rates were off by a mean factor of 18.1 in ωB97M-V, 19.8 in PBE0-D3(BJ) and 86.0 in r²SCAN-D4. As free-energy barriers, in ωB97M-V, 8 differences between them of over 0.2 eV (0.68 on average) were 29% off, and 100% had the right sign. So ωB97M-V missed our pass mark (tenfold, with differences under 50% off and 85% right in sign). No transition metal's rate was checked, nor the slowing at low pressure. These rates aren't in the simulation.", "NiCp(NO)": {"fastest_at_400_°C": "NiCp(NO) → NiCp + NO", "doubts": ["Some of these results are doubtful; see the notes after them."], "log10 of a ceiling on the calculated channels' forward rate per second at 200, 300 and 400 °C": {"ωB97M-V": [-5.5, -1.3, 1.3], "PBE0-D3(BJ)": [-10.2, -5.0, -1.4], "r²SCAN-D4": [-22.2, -14.8, -9.7], "ωB97M(2)": [-17.9, -11.3, -6.7], "CCSD(T)": [-17.3, -10.8, -6.3]}, "notes_on_the_results": {"doubts": ["ωB97M-V's energy of NiCp(NO) → NiCp + NO is 108 kJ/mol below CCSD(T)'s 351 (both electronic), so the main value is unsure."]}}, "Si2Cl6": {"fastest_at_400_°C": "Si2Cl6 → SiCl4 + SiCl2", "log10 of the calculated channels' forward rate per second at 200, 300 and 400 °C": {"ωB97M-V": [-7.2, -3.5, -1.0], "PBE0-D3(BJ)": [-7.7, -3.9, -1.3], "r²SCAN-D4": [-7.7, -4.0, -1.3], "ωB97M(2)": [-8.3, -4.4, -1.7], "CCSD(T)": [-8.8, -4.8, -2.1]}}, "H2": {"fastest_at_400_°C": "H2 → 2 H", "log10 of a ceiling on the calculated channels' forward rate per second at 200, 300 and 400 °C": {"ωB97M-V": [-39.8, -31.6, -25.8], "PBE0-D3(BJ)": [-38.0, -30.1, -24.5], "r²SCAN-D4": [-39.4, -31.3, -25.6], "ωB97M(2)": [-39.8, -31.6, -25.8], "CCSD(T)": [-40.2, -31.9, -26.1]}}}}, "simulated_growth": {"about": "Simulated every 25 °C. Growth is the metal's atoms a nm² in the last cycle, and counts from 0.15. It's unlimited, as in chemical vapour deposition, if it's over 30 or if a dose of the precursor by itself still deposits over a quarter as much after 200 to 1,900 s of it, on the shared steps, which lack any traps or routes that this cycle's add. That deposit may then still be changing, by tenfold or more. What one reactant deposits otherwise is named at about that share, and etching is a net loss of the metal. Such rates assume an endless supply of gas. Self-limited growth needn't be saturated, since the cycle may clear the residues that stop a reactant by itself. A window is where growth is self-limited, the metal's share of the deposit is within 9 at.% of the film's, the precursor doesn't go on depositing with its residues, and no foreign solid is named. One is named only if it's favoured at the end of every dose (in unlimited growth, of the precursor's), among the elements and the incomplete set of compounds, nearly all binary, that were calculated. The face also has to hold over one atom a nm² of each of its foreign elements, even if only in whole ligands, so a solid may be favoured within a window too. Of several, the one that gains most for each of its atoms is named, though another may be more stable. Wherever growth passed those tests as self-limited, up to five cycles were also run with the precursor's dose 100 times as long, and likewise with that of any co-reactant with Al or Zn. The precursor's part of a deposit is its metal, and that co-reactant's is all the rest. Unless that part was then under 4.5 atoms a nm², or under 7.5 times the usual growth, whole runs followed with the dose 10 and 100 times as long, and one that swings gives its mean. A rise from one length to the next is steep if each usual dose's length adds over 0.15 atoms a nm², and over a quarter of the usual growth. Growth doesn't count as self-limited where that part passes 45 atoms a nm² (80 for the precursor on a metal, with a co-reactant of Si or B, or with one of Al or Zn where the precursor alone deposits under 0.15) with or after a steep rise, even if it then levels off. Where the hundredfold dose gave under 45, but over 13.5 and over 22.5 times the usual growth, a dose 1,000 times as long was run too, which counts only if its own rise is steep. All those runs start from the clean face, which a longer dose can poison sooner, so a rise can be missed. The amounts are given up to 400 °C, and not for the further runs. All four functionals put every checked deposition from a halide, a carbonyl or RuO4 too far uphill, by about half of its enthalpy's mean size, so a lack of growth, or etching, may be false even where they agree.", "doubt": "The precursor's carbon has no sink in the model's main runs, so any that stays shuts the face, and limits the growth by assumption. A lack of deposition by the precursor alone, or a window's upper end, is therefore no sign that it's stable. In the other limit, if its carbon can also become graphite with no barrier, which may be too easy, the precursor alone still stops up to 650 °C in rev-vdW-DF2. Other residues, or fragments that don't reach bare C, can still shut the face, so that is no sign of stability either. Near or below the simulated amounts of N* and O*, DFT's layers rebuild the face or react, so their saturation is unsure, and a real face may go on reacting.", "rev-vdW-DF2": {"outcomes": {"50 to 100 °C": "no growth of NiSi, with solid Si3N4 favoured", "125 to 175 °C": "no growth of NiSi, with solid SiO2 favoured", "200 to 225 °C": "no growth of NiSi, with solid C favoured", "250 to 475 °C": "self-limited growth, off the film's composition, with solid C favoured", "500 to 525 °C": "self-limited growth, off the film's composition, with solid C favoured; a dose converts or removes nearly all of the main solid within reach, so the amounts may depend on that assumed depth", "550 °C": "self-limited growth, off the film's composition, with solid C favoured", "575 to 650 °C": "self-limited growth, off the film's composition"}, "°C": [100, 150, 200, 250, 300, 350, 400], "Ni in a cycle": [0.0067, 0.017, 0.073, 0.2, 0.89, 1.4, 2.4], "Si in a cycle": [0, 0.0067, 0, 0, 0, 0, 0], "Ni from the precursor alone, with no sink for its carbon": [0, 0, 0, 0.013, 0, 0, 0], "Ni from the precursor alone, if its residues can form solids, and its carbon graphite, with no barrier": [0, 0, 0, 0.013, 0, 0, 0], "still_changing_in_the_last_cycle": "100 to 125 and 175 to 200 °C", "earlier_cycles_that_did_grow_where_the_last_doesn't,_if_ten_or_more": {"150 °C": 18, "175 °C": 12, "200 °C": 25, "225 °C": 23}, "C left in broken ligands by its first dose": [3.5, 14, 14, 16, 18, 19, 23], "at_225_°C_where_the_cycles_give_no_growth": {"left_on_each_nm2": {"Ni*": 7.8, "NiCl*": 4.7, "O*": 3.7, "Ni(cyclo[CCHCHCHCH])*": 2.4}}}, "r²SCAN+rVV10": {"outcomes": {"50 to 125 °C": "no growth of NiSi, with solid Si3N4 favoured", "150 to 175 °C": "no growth of NiSi, with solid SiO2 favoured", "200 to 250 °C": "no growth of NiSi, with solid C favoured", "275 to 525 °C": "self-limited growth, off the film's composition, with solid C favoured", "550 to 650 °C": "self-limited growth, off the film's composition"}, "°C": [100, 150, 200, 250, 300, 350, 400], "Ni in a cycle": [0, 0.017, 0.018, 0.078, 0.34, 0.94, 1.1], "Si in a cycle": [0, 0, 0.0065, 0, 0, 0, 0], "Ni from the precursor alone, with no sink for its carbon": [0, 0, 0, 0, 0.015, 0, 0], "Ni from the precursor alone, if its residues can form solids, and its carbon graphite, with no barrier": [0, 0, 0, 0, 0.015, 0, 0], "still_changing_in_the_last_cycle": "75, 150 to 175 and 250 °C", "earlier_cycles_that_did_grow_where_the_last_doesn't,_if_ten_or_more": {"150 °C": 15, "250 °C": 48}, "C left in broken ligands by its first dose": [1.2, 14, 14, 16, 18, 19, 20], "at_250_°C_where_the_cycles_give_no_growth": {"left_on_each_nm2": {"O*": 8.2, "Ni*": 7.8, "NiCl*": 4.7, "H*": 2.1}, "most_limiting_step": "The face is still slowly filling with C, of which the doses remove less than they bring."}}, "optB88-vdW": {"outcomes": {"50 to 150 °C": "no growth of NiSi, with solid Si3N4 favoured", "175 °C": "no growth of NiSi, with solid SiO2 favoured", "200 to 225 °C": "no growth of NiSi, with solid C favoured", "250 to 300 °C": "no growth of NiSi, with solid SiO2 favoured", "325 to 350 °C": "self-limited growth, off the film's composition, with solid C favoured", "375 to 450 °C": "self-limited growth, off the film's composition, with solid SiO2 favoured", "475 °C": "self-limited growth, off the film's composition, with solid C favoured", "500 to 525 °C": "self-limited growth, off the film's composition, with solid C favoured; a dose converts or removes nearly all of the main solid within reach, so the amounts may depend on that assumed depth", "550 °C": "self-limited growth, off the film's composition, with solid C favoured", "575 to 650 °C": "self-limited growth, off the film's composition"}, "°C": [100, 150, 200, 250, 300, 350, 400], "Ni in a cycle": [0, 0, 0, 0.027, 0.12, 0.57, 1.2], "Si in a cycle": [0, 0, 0, 0.0098, 0, 0, 0], "Ni from the precursor alone, with no sink for its carbon": [0, 0, 0, 0.015, 0, 0, 0], "Ni from the precursor alone, if its residues can form solids, and its carbon graphite, with no barrier": [0, 0, 0, 0.015, 0, 0, 0], "still_changing_in_the_last_cycle": "50, 175 and 250 to 300 °C", "earlier_cycles_that_did_grow_where_the_last_doesn't,_if_ten_or_more": {"250 °C": 13, "275 °C": 14, "300 °C": 27}, "C left in broken ligands by its first dose": [7.1, 14, 14, 16, 18, 20, 22], "at_300_°C_where_the_cycles_give_no_growth": {"left_on_each_nm2": {"O*": 13, "Ni*": 6.9, "NiCl*": 4.7, "cyclo[CCCHCHCH]*": 0.27}, "most_limiting_step": "2 OH* → H2O* + O*, in the dose and purge of H2. Its barrier on the bare face is 0.95 eV. Made ten times faster both ways, it raises the growth a few cycles later from 0.14 to 0.23, the most of 13 tried that pile up no residue. Over the last 20 of 200 more cycles the mean growth is 0.31 with that haste, and 0.15 without."}}, "RPBE": {"outcomes": {"50 to 75 °C": "no growth of NiSi, with solid Si3N4 favoured", "100 to 250 °C": "no growth of NiSi, with solid SiO2 favoured", "275 °C": "self-limited growth, off the film's composition, with solid C favoured", "300 to 550 °C": "no growth of NiSi, with solid C favoured", "575 to 650 °C": "self-limited growth, off the film's composition, with solid C favoured"}, "°C": [100, 150, 200, 250, 300, 350, 400], "Ni in a cycle": [0.0081, 0, 0.0051, 0.11, 0.13, 0, 0], "Si in a cycle": [0, 0, 0, 0, 0, 0, 0], "Ni from the precursor alone, with no sink for its carbon": [0, 0.011, 0, 0.011, 0.0073, 0.0072, 0], "Ni from the precursor alone, if its residues can form solids, and its carbon graphite, with no barrier": [0, 0.011, 0, 0.011, 0.0073, 0.0072, 0], "still_changing_in_the_last_cycle": "125 to 150, 200, 275 to 325 and 550 °C", "earlier_cycles_that_did_grow_where_the_last_doesn't,_if_ten_or_more": {"150 °C": 18, "175 °C": 13, "200 °C": 12, "250 °C": 16, "300 °C": 79, "325 °C": 17, "350 °C": 12, "375 °C": 11, "400 °C": 11}, "C left in broken ligands by its first dose": [0.011, 0.55, 8.1, 14, 14, 15, 14], "at_250_°C_where_the_cycles_give_no_growth": {"left_on_each_nm2": {"Ni*": 7.8, "O*": 3.5, "Ni(Cp)*": 1.3, "H*": 0.27}}}, "rev-vdW-DF2, if every adsorbate crowds every other": {"50 to 250 °C": "no growth of NiSi, with solid Si3N4 favoured", "275 to 450 °C": "no growth of NiSi, with solid C favoured", "475 to 600 °C": "self-limited growth, off the film's composition, with solid C favoured", "625 to 650 °C": "unlimited growth, off the film's composition, with solid C favoured"}, "rev-vdW-DF2, if a metal atom can join or leave the film with one halogen, as at a kink": {"50 to 100 °C": "no growth of NiSi, with solid Si3N4 favoured", "125 to 175 °C": "no growth of NiSi, with solid SiO2 favoured", "200 to 225 °C": "no growth of NiSi, with solid C favoured", "250 to 475 °C": "self-limited growth, off the film's composition, with solid C favoured", "500 to 525 °C": "self-limited growth, off the film's composition, with solid C favoured; a dose converts or removes nearly all of the main solid within reach, so the amounts may depend on that assumed depth", "550 °C": "self-limited growth, off the film's composition, with solid C favoured", "575 to 650 °C": "self-limited growth, off the film's composition"}}, "one_simulated_cycle": {"about": "Cycle 100 of rev-vdW-DF2's simulation at 325 °C, on each nm². Only the largest amounts are given.", "doses": [{"dose": "NiCp(NO)", "gases_given_off_less_taken_up": {"NiCp(NO)(g)": -1.1, "H2(g)": 0.82, "CpH(g)": 0.18, "N2(g)": 0.057}, "left_after_its_purge": {"Ni*": 7.8, "O*": 4.9, "NiCl*": 4.7, "cyclo[CCCHCHCH]*": 2.2, "N*": 1.0, "Ni(cyclo[CCHCHCHCH])*": 0.056}, "change_in_solids": {"Ni(s)": 1.1}}, {"dose": "Si2Cl6", "gases_given_off_less_taken_up": {"H2(g)": 0.027, "N2(g)": 0.017}, "left_after_its_purge": {"Ni*": 7.8, "O*": 4.9, "NiCl*": 4.7, "cyclo[CCCHCHCH]*": 2.3, "N*": 0.97}, "change_in_solids": {"Ni(s)": 0.041}}, {"dose": "H2", "gases_given_off_less_taken_up": {"H2(g)": -4.0, "H2O(g)": 1.1, "NH3(g)": 0.97, "CpH(g)": 0.94}, "left_after_its_purge": {"Ni*": 7.8, "NiCl*": 4.7, "O*": 3.8, "cyclo[CCCHCHCH]*": 1.3}, "change_in_solids": {}}]}, "simulated_window_up_to_400_°C": {"rev-vdW-DF2": "none", "r²SCAN+rVV10": "none", "optB88-vdW": "none", "RPBE": "none", "agreement": "No functional has one.", "rev-vdW-DF2, if every adsorbate crowds every other": "none", "rev-vdW-DF2, if a metal atom can join or leave the film with one halogen, as at a kink": "none", "self-limited growth, without the window's other conditions": {"rev-vdW-DF2": "250 to 400 °C", "r²SCAN+rVV10": "275 to 400 °C", "optB88-vdW": "325 to 400 °C", "RPBE": "275 °C"}}}